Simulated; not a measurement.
{"formula": "Pb5(PO4)3Cl", "space_group": "P6_3/m", "property": "relaxed structure and ground state", "method": {"name": "r²SCAN+rVV10", "program": "dft", "spin_orbit_shift_from": {"band gap": "r²SCAN+rVV10+SOC", "formation energy": "r²SCAN+rVV10+SOC"}, "in_general": "The crystal is relaxed with density functional theory in a plane-wave PAW code, using r²SCAN+rVV10, with spin. That is r²SCAN, a meta-GGA functional, with the nonlocal rVV10 term for dispersion forces. DFT starts from a learned potential's guess (PET-MAD or PET-OMat) where that lies near the starting structure, and from the starting structure too where the guess goes far. A few collinear magnetic orders are tried wherever a moment survives, and the relaxation keeps the starting symmetry unless such an order lowers it. All this is at 0 K, for perfectly ordered crystals, without zero-point energy, spin–orbit coupling or a Hubbard U.", "caveats": ["The edges weren't searched for, so the gap with spin–orbit coupling may be narrower."]}, "values": {"volume_Å3_per_atom": 14.88, "density_g_per_cm3": 7.21, "formation_energy_eV_per_atom": -2.09, "cohesive_energy_eV_per_atom": 5.03, "band_gap_eV": 3.75, "least_direct_gap_eV": 3.99, "formation_energy_with_spin_orbit_eV_per_atom": -2.005, "band_gap_with_spin_orbit_eV": 3.34, "magnetic_order": "none"}, "structure": {"cell": {"a": 9.957, "c": 7.282}, "sites": [["Pb", "4f", "1/3", "2/3", 0.0042], ["Pb", "6h", 0.253, 0.0047, 0.25], ["P", "6h", 0.4093, 0.3768, 0.25], ["O", "6h", 0.1443, 0.6598, 0.25], ["O", "6h", 0.5259, 0.1161, 0.25], ["O", "12i", 0.0896, 0.3605, 0.5789], ["Cl", "2b", 0, 0, 0]], "relaxed_in": "r²SCAN+rVV10", "starting_structure": "a measured one from the Crystallography Open Database", "before_relaxation": {"space_group": "P6_3/m", "cell": {"a": 10.002, "c": 7.341}, "sites": [["Pb", "4f", "1/3", "2/3", 0.0048], ["Pb", "6h", 0.2547, 0.006, 0.25], ["P", "6h", 0.4104, 0.3785, 0.25], ["O", "6h", 0.1437, 0.6554, 0.25], ["O", "6h", 0.5248, 0.1154, 0.25], ["O", "12i", 0.0866, 0.3616, 0.5802], ["Cl", "2b", 0, 0, 0]]}}, "measured": ["Measured at an unlisted temperature: a = 10.002 Å and c = 7.341 Å (Mills et al., American Mineralogist 97, 415, 2012; COD 9016900). The relaxed volume is 1.7% smaller. In the measured cell, the relaxed fractional coordinates put every atom within 0.05 Å of its measured place."], "notes_on_the_results": {"notes": ["Relaxed Pb₅(PO₄)₃Cl: space group P6_3/m, 42 atoms in the primitive cell, 14.88 Å³ per atom, 7.21 g/cm³", "Neighbours: Pb1 has 9 O (3 at 2.57, 3 at 2.65 and 3 at 2.85 Å). Pb2 has 5 O (1 at 2.37, 2 at 2.61 and 2 at 2.62 Å) and 2 Cl at 3.09 Å [1 more O at 3.04 Å]. P has 4 O (3 at 1.54 and 1 at 1.56 Å). O1 has 1 P at 1.54 Å and 2 Pb at 2.57 Å. O2 has 1 P at 1.56 Å and 3 Pb (1 at 2.37 and 2 at 2.65 Å). O3 has 1 P at 1.54 Å and 3 Pb (1 at 2.61, 1 at 2.62 and 1 at 2.85 Å). Cl has 6 Pb at 3.09 Å. The shortest Pb–P distance is 3.22 Å and Pb–Pb 3.58 Å.", "Formation energy: −2.090 eV per atom, from fcc Pb (space group Fm-3m), black P (space group Cmce; measured enthalpies usually start from red P or else from white P, which lies higher), O₂ molecules and Cl₂ molecules.", "Magnetism: no moments survive from a start with parallel spins.", "Band gap (r²SCAN+rVV10): 3.75 eV, indirect, from a point near k = (0, 0, 0.39) to Γ. The least direct gap is 3.99 eV, at a point near k = (0, 0, 0.11). Here k is in the reciprocal axes of the conventional cell.", "Band gap in r²SCAN+rVV10, with spin–orbit coupling: 3.34 eV, against 3.75 eV without it. The edges weren't searched for, so the gap with it may be narrower. With it the least direct gap is 3.57 eV.", "In r²SCAN+rVV10 the coupling raises the formation energy by 0.085 eV per atom, to −2.005."]}, "run_times": {"this_calculation": ["The learned potential PET-MAD, first guess at the structure, which DFT may not use (42 atoms): 20 s on 4 vCPUs (AMD EPYC).", "r²SCAN+rVV10 single point (42 atoms, 36 k-points, spin-polarised): 25 s on 16 vCPUs (Intel Xeon).", "r²SCAN+rVV10 single point (42 atoms, 12 k-points): 10 s on 4 vCPUs (AMD EPYC).", "r²SCAN+rVV10 relaxation, 2 runs (42 atoms): 9 s (80 k-points, 2 steps) and 26 s (36 k-points, 8 steps) on 16 vCPUs.", "r²SCAN+rVV10 single point with band energies, 2 runs (42 atoms, 36 k-points): 16 s (bands at 15 k-points) and 28 s (bands at 49 k-points) on 16 vCPUs (Intel Xeon).", "r²SCAN+rVV10+SOC single point with band energies (42 atoms, 12 k-points, bands at 11 k-points): 25 s on 16 vCPUs (Intel Xeon).", "Together these used 36 vCPU-minutes."]}}